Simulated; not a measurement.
{"formula": "LaGaO3", "space_group": "Pnma", "property": "the electronic and static permittivities, Born charges and optical vibrations at Γ", "method": {"name": "the dielectric response, starting from the crystal as relaxed in r²SCAN+D3", "program": "our DFT code", "run_in": "r²SCAN+D3", "as_run": ["Our DFT code calculated the response to a field and the vibrations at Γ by perturbation theory in r²SCAN+D3, for the relaxed crystal."], "by_quantity": ["birefringence: r²SCAN+D3, of the electrons alone, at long wavelengths; in size", "refractive index: r²SCAN+D3, of the electrons alone, at long wavelengths"], "in_general": "Perturbation theory gives the electronic permittivity and, except in most magnets, the Born charges. Where it can't take the ground state's functional, another stands in. Harmonic vibrations give the ions' part. Against measurements, r²SCAN's electronic permittivity was typically 5% off (HSE06's 2%), at worst 31% high or 66% low, and the top frequency 3%. Across 120 crystals, r²SCAN's static permittivity was typically 4% off below 20, and 21% above. Our DFT code gives the electrons' response and force constants. A repeat uses VASP. Our own scripts take slopes where runs give only forces or Berry phases, impose symmetry and sum rules, find the modes, and apply Gonze and Lee's formulas."}, "notes": ["Our DFT code calculated the response to a field and the vibrations at Γ by perturbation theory in r²SCAN+D3, for the relaxed crystal."], "values": {"electronic_permittivity": 4.63, "static_permittivity": 26.2, "refractive_index": 2.152, "birefringence": 0.037, "lowest_optical_vibration_at_Γ_in_cm⁻¹": 62, "highest_vibration_at_Γ_without_the_longitudinal_shift_in_cm⁻¹": 721, "highest_vibration_at_Γ_with_the_longitudinal_shift_in_cm⁻¹": 721}, "structure": {"cell": {"a": 5.481, "b": 7.754, "c": 5.51}, "sites": [["La", "4c", 0.0184, 0.25, 0.495], ["Ga", "4a", 0, 0, 0], ["O", "4c", -0.0076, 0.25, 0.9311], ["O", "8d", 0.2279, 0.5368, 0.7284]], "relaxed_in": "r²SCAN+D3", "starting_structure": "a measured one from the Crystallography Open Database"}, "notes_on_the_results": {"notes": ["Electronic permittivity ε∞, with the ions held: 4.59 along a, 4.57 along b and 4.73 along c, with a mean of 4.63. Well below the gap and above the vibrations, the mean gives a refractive index of 2.152, and the birefringence is 0.037.", "Born charges in e, as means over directions: La +4.30, Ga +3.33, O1 −2.55 (principal values −2.72, −2.68 and −2.24), O2 −2.54.", "Static permittivity, with the ions free and the cell held: 29.9 along a, 24.6 along b and 24.1 along c, with a mean of 26.2. Of the 21.6 that the ions add to the mean, 4.19 comes from the vibration at 151 cm⁻¹ (kinetic energy 46% La, 28% O and 26% Ga), 2.76 from that at 162 cm⁻¹ (44% La, 35% Ga and 22% O) and 2.46 from that at 270 cm⁻¹ (50% O and 50% Ga). The lowest vibration that adds 0.1 or more is at 126 cm⁻¹ (77% La and 19% Ga), and adds 0.74. The polar vibrations' mean frequency, weighted by what each adds and taken over inverse squares, is 196 cm⁻¹.", "Optical vibrations at Γ, without the longitudinal shift, run from 62 to 721 cm⁻¹, and number 57. The lowest one's kinetic energy is 72% La and 28% O, and the highest one's 100% O. With the field that a long polar wave brings, the polar vibrations reach 669 cm⁻¹ at most, so the highest frequency is still the 721 of one that isn't polar."]}, "run_times": {"this_calculation": ["Our DFT code, r²SCAN+D3 DFPT Γ-point phonons, permittivity and Born charges with their ground state (20 atoms, 36 k-points, 144-point k-mesh for the field's response in a reduced basis): 3.3 min on 16 vCPUs (AMD EPYC)."]}}